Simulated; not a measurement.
{"reaction": "Zn(hfac)2 → Zn(hfac) + hfac", "what": "Loss of hfac from bis(hexafluoroacetylacetonato)zinc as a radical, in the gas", "ligands": {"hfac": "hexafluoroacetylacetonato"}, "about": "Each species is calculated as one uncharged molecule in vacuum, in its lowest form found, whatever its form in a real solid, liquid or vapour. Molecules are chosen to fill series, and some have never been made.", "series": ["Loss of hfac from M(hfac)2 as a radical, in the gas", "Loss of X from ZnX2 as a radical, in the gas", "Loss of hfac from Zn(hfac)Z as a radical, in the gas"], "method": {"program": "The DFT code, in Gaussian basis sets, with all electrons and scalar relativity (X2C).", "structures": "Shapes, conformers and spins were searched with the learned potential OrbMol-v2. The lowest few of each spin were then relaxed in PBE0-D3(BJ), which also gave the harmonic vibrations. That used x2c-TZVPPall on C and H, and the energies' basis on other atoms.", "energies": "Single points on those structures, each with a search for lower electronic states, in x2c-TZVPPall (quadruple zeta from K on) with added diffuse functions, and with no counterpoise correction. Open shells are unrestricted, and so is a singlet where that lowers it. Each species has the spin that is lowest in ωB97M-V, which is the main method. ωB97M(2) is a double hybrid.", "thermal_terms": "An ideal gas at 1 bar, of rigid rotors with PBE0-D3(BJ)'s unscaled harmonic vibrations. The entropy of modes under about 100 cm⁻¹ is damped by Grimme's formula. Only one conformer counts, so entropies and free energies of floppy molecules are rough. All the methods share these terms, and the spin–orbit shift.", "charges_and_bond_orders": "Intrinsic charges and spin populations come from the DFT code's own form of intrinsic atomic orbitals, and bond orders are Wiberg–Mayer indices in similar orbitals.", "spin_orbit_coupling": "Only degenerate radicals' first-order lowering is counted, from their PBE0 orbitals, or for a free atom from the DFT code's built-in PBE atom."}, "check_against_measurements": "This reaction counts as unchecked, as the check had too few cases like it. On 36 measured main-group bond enthalpies (nearly all to H, halogens or alkyls, and none of them to Ga or In), ωB97M-V is off by a mean of 10 kJ/mol (3.1%), and passes the marks that were set beforehand.", "check_of_the_search": "Of 139 random reactions that were searched again, with 2.5 times the effort and other random starts, 0 of 263 species and 2 of 32 saddles came out over 4 kJ/mol lower. The largest fall in a barrier was 41 kJ/mol (13%). The reaction enthalpies moved by a mean of 0.1 kJ/mol (0.04%). That leaves out 1 whose repeat hadn't ended.", "products_less_reactants": {"enthalpy_at_298_K_kJ_per_mol": {"ωB97M-V": 434.4, "PBE0-D3(BJ)": 426.9, "r²SCAN-D4": 429.7, "ωB97M(2)": 440.2}, "agreement": "The 4 values agree on its sign. They span 13 kJ/mol, or 3% of ωB97M-V's.", "its_parts_kJ_per_mol": {"ωB97M-V electronic energy": 445.8, "spin–orbit shift": 0.0, "PBE0-D3(BJ) zero-point energy": -11.9, "heating to 298 K": 0.5}, "PBE0-D3(BJ)_entropy_at_298_K_J_per_mol_K": 229, "ωB97M-V_Gibbs_energy_at_1_bar_kJ_per_mol": {"298 K": 366, "500 K": 317, "700 K": 269}, "D3(BJ)_dispersion's_part_of_PBE0's_value_kJ_per_mol": 11.2}, "the_broken_bond_in_PBE0-D3(BJ)": {"ligand": "hfac", "binds": "by 2 of its 2 possible donor atoms", "distances_Å": {"Zn–O": [1.941, 1.941]}, "sum_of_those_bonds'_orders": 0.41, "ligand's_intrinsic_charge_e": -0.77, "ligand's_Bader_charge_e": -0.7, "electronic_energy_to_part_the_unrelaxed_fragments_kJ_per_mol": 473, "their_relaxation_afterwards_kJ_per_mol": {"the rest": -3, "the ligand": -32}}, "ceilings_on_the_rate": {"method": "A rough ceiling, as no path was searched: the equilibrium constant, times the rate at which the two products would rejoin if every collision of hard spheres 5 Å across did so, and at most kT/h. A barrier to rejoining, a change of spin or the need to line up makes the real rate lower, perhaps by powers of ten. It's the forward rate alone, in the high-pressure limit, so a small molecule at a reactor's pressure can be far slower, and a surface far faster. The rates aren't checked against measurements, and an error of 10 kJ/mol changes one 8-fold at 300 °C. The methods share their entropies, whose error can be tenfold too, and isn't in the spread.", "200 °C": {"log10_of_the_rate_per_s": {"ωB97M-V": -26.2, "PBE0-D3(BJ)": -25.4, "r²SCAN-D4": -25.7, "ωB97M(2)": -26.8}, "spread_across_methods_in_powers_of_ten": 1.5, "in_ωB97M-V": {"set_by": "the products' parting", "ΔH_kJ_per_mol": 433, "log10_of_the_prefactor_of_exp(−ΔH/RT)_per_s": 21.6}}, "300 °C": {"log10_of_the_rate_per_s": {"ωB97M-V": -17.8, "PBE0-D3(BJ)": -17.1, "r²SCAN-D4": -17.4, "ωB97M(2)": -18.3}, "spread_across_methods_in_powers_of_ten": 1.2, "in_ωB97M-V": {"set_by": "the products' parting", "ΔH_kJ_per_mol": 432, "log10_of_the_prefactor_of_exp(−ΔH/RT)_per_s": 21.6}}, "400 °C": {"log10_of_the_rate_per_s": {"ωB97M-V": -11.9, "PBE0-D3(BJ)": -11.3, "r²SCAN-D4": -11.5, "ωB97M(2)": -12.3}, "spread_across_methods_in_powers_of_ten": 1.0, "in_ωB97M-V": {"set_by": "the products' parting", "ΔH_kJ_per_mol": 431, "log10_of_the_prefactor_of_exp(−ΔH/RT)_per_s": 21.5}}}, "species": [{"species": "Zn(hfac)2", "name": "bis(hexafluoroacetylacetonato)zinc", "formula": "C10H2F12O4Zn", "spin": "singlet", "starts_relaxed": {"by the learned potential": 32, "by DFT, until clearly higher": 3}, "in_PBE0-D3(BJ)": {"bonds_to_the_centre": [{"ligand": "hfac", "count": 2, "binds": "by 2 of its 2 possible donor atoms", "distances_Å": {"Zn–O": [1.941, 1.941]}, "sum_of_those_bonds'_orders": 0.41, "ligand's_intrinsic_charge_e": -0.77}], "angles_degrees": {"O–Zn–O": [95, 117]}, "centre's_charge_e": {"intrinsic": 1.55, "Bader": 1.41}, "dipole_moment_D": 0.0, "highest_filled_level_eV": -8.37, "orbital_gap_eV": 5.12, "zero_point_energy_kJ_per_mol": 354.7, "entropy_at_298_K_J_per_mol_K": 717, "strongest_harmonic_infrared_bands_[cm⁻¹,km/mol]": [[1205, 839], [1243, 1008], [1282, 915], [1531, 686], [1695, 977]], "atoms_Å": "Zn 0.000 0.000 0.000; F -1.407 4.135 -1.451; C -2.073 3.100 -1.957; F -3.361 3.431 -2.028; F -1.633 2.883 -3.195; C -1.830 1.850 -1.092; O -0.619 1.532 -1.020; C -2.926 1.224 -0.503; C -2.805 0.090 0.294; C -4.080 -0.525 0.898; F -3.994 -0.528 2.227; F -5.181 0.144 0.557; F -4.216 -1.782 0.483; O -1.764 -0.535 0.610; H -3.907 1.635 -0.672; F 2.047 -3.832 -1.520; C 2.817 -2.746 -1.502; F 4.036 -3.110 -1.104; F 2.911 -2.277 -2.744; C 2.192 -1.678 -0.587; O 1.043 -1.330 -0.954; C 2.925 -1.225 0.506; C 2.443 -0.262 1.388; C 3.335 0.171 2.566; F 3.579 1.478 2.490; F 4.504 -0.468 2.583; F 2.713 -0.073 3.717; O 1.339 0.334 1.365; H 3.906 -1.636 0.676"}}, {"species": "Zn(hfac)", "name": "(hexafluoroacetylacetonato)zinc", "formula": "C5HF6O2Zn", "spin": "doublet", "⟨S²⟩_in_ωB97M-V": 0.751, "starts_relaxed": {"by the learned potential": 24, "by DFT, until clearly higher": 2}, "in_PBE0-D3(BJ)": {"bonds_to_the_centre": [{"ligand": "hfac", "count": 1, "binds": "by 2 of its 2 possible donor atoms", "distances_Å": {"Zn–O": [1.998, 1.998]}, "sum_of_those_bonds'_orders": 0.36, "ligand's_intrinsic_charge_e": -0.87}], "angles_degrees": {"O–Zn–O": [92]}, "centre's_charge_e": {"intrinsic": 0.86, "Bader": 0.74}, "centre's_intrinsic_spin_population": 0.85, "dipole_moment_D": 0.64, "highest_filled_level_eV": -6.28, "orbital_gap_eV": 3.22, "zero_point_energy_kJ_per_mol": 175.7, "entropy_at_298_K_J_per_mol_K": 486, "strongest_harmonic_infrared_bands_[cm⁻¹,km/mol]": [[1202, 488], [1240, 483], [1280, 462], [1512, 275], [1700, 430]], "atoms_Å": "Zn 0.000 0.000 0.000; F -2.017 -2.760 -4.038; C -1.554 -1.567 -3.666; F -2.520 -0.671 -3.862; F -0.529 -1.257 -4.459; C -1.102 -1.537 -2.194; O -0.675 -0.415 -1.834; C -1.207 -2.706 -1.446; C -0.823 -2.776 -0.110; C -0.980 -4.118 0.628; F -1.488 -5.076 -0.147; F 0.206 -4.533 1.070; F -1.787 -3.967 1.677; O -0.346 -1.869 0.613; H -1.601 -3.590 -1.918"}}, {"species": "hfac", "name": "the neutral radical of the hexafluoroacetylacetonato ligand", "formula": "C5HF6O2", "smiles": "[O]C(=CC(=O)C(F)(F)F)C(F)(F)F", "spin": "doublet", "⟨S²⟩_in_ωB97M-V": 0.775}], "run_times": ["search over shapes, conformers and spins, with the learned potential OrbMol-v2, 3 runs (14 to 29 atoms): 47 to 180 s each on 4 vCPUs (AMD EPYC).", "PBE0-D3(BJ) relaxations and vibrations, in the DFT code (29 atoms): 2,930 s on 16 vCPUs (AMD EPYC).", "single points in four functionals, with PBE0's charges and bond orders, in the DFT code (29 atoms): 302 s on 16 vCPUs (AMD EPYC).", "PBE0-D3(BJ) relaxations and vibrations, in the DFT code, 2 runs (14 to 15 atoms): 222 to 649 s each on 8 vCPUs (AMD EPYC).", "single points in four functionals, with PBE0's charges and bond orders, in the DFT code, 2 runs (14 to 15 atoms): 73 to 181 s each on 8 vCPUs (AMD EPYC).", "PBE0-D3(BJ) single points of the two unrelaxed fragments, in the DFT code (15 atoms): 17 s on 16 vCPUs (AMD EPYC)."]}